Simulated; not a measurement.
{"formula": "PbO2", "space_group": "I4_1/amd", "property": "elastic stiffness", "method": {"name": "r²SCAN, from the stresses under strains of about 1% with the atoms relaxed, at 0 K", "program": "dft", "known_error": "In our tests of r²SCAN on semiconductors and insulators without moments, the bulk modulus was typically 6% from the measured one (167 crystals), and the shear modulus 4%, mostly too high (57). The strained cells have tetrahedra with Blöchl's correction."}, "notes": ["The constants are the independent ones, in Voigt's notation, with x along a and y in the plane of a and b.", "The first three moduli are a polycrystal's, as Hill's means of Reuss's and Voigt's bounds, and they give the sound speeds and the Debye temperature. The hydrostatic bulk modulus is a single crystal's, in the limit of zero pressure. The minimum conductivity is Cahill's estimate of what vibrations alone would carry in the same solid fully disordered, at high temperature, and isn't the crystal's.", "An elastically stable crystal can still have unstable vibrations.", "The values leave out spin–orbit coupling."], "caution": "The crystal's structure or ground state is in some doubt; see the notes after the results.", "values": {"bulk_modulus_GPa": 112, "shear_modulus_GPa": 25.9, "young_modulus_GPa": 72.1, "poisson_ratio": 0.39, "elastically_stable": true, "elastic_constants_GPa": {"C11": 190, "C12": 50.6, "C13": 96.4, "C33": 142, "C44": 16.6, "C66": 21.4}, "density_g_per_cm3": 8.27, "hydrostatic_bulk_modulus_GPa": 112, "bulk_modulus_bounds_GPa": [112, 112], "shear_modulus_bounds_GPa": [22.2, 29.5], "universal_anisotropy_index": 1.6, "bulk_over_shear_modulus": 4.33, "young_moduli_along_x_y_z_GPa": [123, 123, 64.8], "linear_compressibilities_along_x_y_z_per_TPa": [2.93, 2.93, 3.06], "longitudinal_sound_speed_km_per_s": 4.21, "transverse_sound_speed_km_per_s": 1.77, "mean_sound_speed_km_per_s": 2.0, "debye_temperature_K": 236, "minimum_lattice_thermal_conductivity_W_per_m_K": 0.68}, "measured": ["Measured on PbO2 (P42/mnm): bulk modulus 170 GPa.", "Measured on PbO2 (rutile type, P42/mnm): bulk modulus 175 GPa.", "Measured on PbO2 (plattnerite (rutile type), P42/mnm): density 9.42 g/cm³.", "Measured on PbO2 (P42/mnm): density 9.4 g/cm³ (298 K).", "Measured on PbO2 (plattnerite, rutile type, P42/mnm): density 9.56 g/cm³."], "structure": {"origin_choice": 2, "cell": {"a": 4.229, "c": 10.743}, "sites": [["Pb", "4a", 0, 0.75, 0.125], ["O", "8e", 0, 0.25, 0.0771]], "relaxed_in": "r²SCAN", "starting_structure": "a calculated one from the Open Quantum Materials Database"}, "ground_state": {"method": "r²SCAN", "program": "dft", "energy_above_hull_meV_per_atom": 76, "magnetic_order": "none"}, "notes_on_the_results": {"notes": ["The remaining notes are on the crystal's structure and ground state.", "The crystal lies 76 meV per atom above another structure of this formula, a measured one (COD 9014175) in space group P4_2/mnm.", "In r²SCAN, a gap as narrow as this crystal's is often half the real one, or less."]}, "run_times": {"this_property": ["r²SCAN relaxation in a fixed cell for the elastic constants, 4 runs (6 atoms, 16×16×16 k-mesh): from 17 s (4 steps) to 43 s (6 steps) on 16 vCPUs (Intel Xeon), summing to 1.9 min."]}}